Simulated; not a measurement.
{"material": "amorphous Si₀.₆Hf₀.₄O₂ on Ge", "family": "amorphous insulators on silicon, germanium and other cubic channels", "design": {"channel": "Ge", "host": "Si", "guest": "Hf", "share": 0.4, "nitrogen": 0}, "what": "one periodic stack of amorphous Si₀.₆Hf₀.₄O₂ and Ge(001), with two interfaces", "formula": "Hf18Ge88O106Si27", "method": "A stack is periodic, with two abrupt interfaces on Ge(001), and has no native oxide, interlayer, hydrogen or fixed charge. The insulator has just enough extra anions to take the electrons of the faces' cut bonds. The insulator was melted and quenched between the faces by the learned potential PET-MAD, with every mass set to 25 u, under restraints that keep the channel whole, its back bonds free of anions, the anions apart and the film unpolarised. Then r²SCAN relaxed it for up to about eight steps at one k-point, with the channel's inner planes held, and lined up the two sides by the potentials at their atoms. The insulator's edges are medians over 6 cells of the glass alone, which PET-MAD quenched and r²SCAN relaxed. They are from PBE0 with 1/ε∞ of exact exchange, in one snapshot of PET-MAD's zero-point and 300 K vibrations. The channel's edges are HSE06's at r²SCAN's lattice, with the valence edge raised as spin–orbit coupling raises r²SCAN's. The code is our DFT code, but for the channel's lattice and spin–orbit shift and the glass's ε∞, which are VASP's.", "check_against_measurements": {"summary": "This method failed its check, against internal photoemission from one group on 12 channels and photoemission from seven groups on silicon. Between channels, a change in the insulator's conduction edge over the channel's valence edge was 0.68 eV off (root mean square), where 0.5 was allowed and predicting no change gives 0.70. A change of insulator was 0.69 eV off for electrons, against 0.64, and 0.87 for holes, against 0.92. Without silica, both were about twice as far off as predicting no change. Against internal photoemission, the conduction edges of insulators other than silica lay 0.5 eV too low on silicon, on average, and 0.5 eV too high on germanium. Barriers for holes were 0.7 eV too high on average, and Al₂O₃'s and HfO₂'s on silicon 0.9 to 2.3 eV too high. Nine of the alloy channels weren't compared, SiGe among them. The channel's gap, which the barrier for electrons subtracts, is unchecked, as are the density, the permittivity and the bonds.", "properties": {}}, "caveats": ["The potential feels no long-range field, and it sets where the ions near the interface end up, and so the interface's dipole. Melting eight pairs again in r²SCAN moved their mean barriers by up to 0.7 eV, and the standard errors leave that out.", "A stack has a gap if r²SCAN gives it over 0.3 eV at its one k-point. The others are averaged in, and the mean is unsound if they are the majority.", "By our own rule, a cell is partly crystallised if its cations' strongest Bragg peak is over half a perfect crystal's. Glassy ones have 0.15 to 0.4 of it, and some lie between.", "The hybrid's gaps of these glasses can miss those of real films by about 2 eV either way. Silica's is 9.9 eV against a measured 8.9 (Afanas'ev and Stesmans, 2000)."], "this_stack": {"electron_barrier_ev": 3.56, "hole_barrier_ev": 3.803, "r2scan_gap_at_one_k_point_ev": 0.964}, "mean_of_all_stacks": {"electron_barrier_ev": 3.503, "hole_barrier_ev": 3.859, "percent_with_a_gap": 100.0}, "partly_crystallised": false, "strongest_bragg_peak_of_the_cations": 0.159, "mean_atom_of_the_channel_faces": {"bonds_to_insulator_anions": 2.125, "bonds_to_insulator_cations": 0.062, "bonds_along_the_face": 0.0, "share_with_under_four_bonds": 0.0}, "largest_force_left_ev_angstrom": 0.053, "quench_ps": 13.8, "structure_from_learned_potential": {"lattice_angstrom": [[11.361, 0.0, 0.0], [0.0, 11.361, 0.0], [0.0, 0.0, 33.161]], "sites_fractional": [["Ge", 0.9878, 0.9916, 0.4248], ["Ge", 0.2801, 0.2602, 0.4209], ["Ge", 0.9969, 0.466, 0.4302], ["Ge", 0.271, 0.7864, 0.4288], ["Ge", 0.4905, 0.9916, 0.4244], ["Ge", 0.764, 0.2795, 0.4267], ["Ge", 0.466, 0.4864, 0.4318], ["Ge", 0.7854, 0.7642, 0.4272], ["Ge", 0.1276, 0.3662, 0.3837], ["Ge", 0.3928, 0.1303, 0.3793], ["Ge", 0.1282, 0.8794, 0.384], ["Ge", 0.3696, 0.6311, 0.3878], ["Ge", 0.6234, 0.393, 0.3877], ["Ge", 0.8648, 0.127, 0.3854], ["Ge", 0.6277, 0.8667, 0.3872], ["Ge", 0.8989, 0.6228, 0.3871], ["Ge", 0.9979, 0.2454, 0.3425], ["Ge", 0.254, 0.0059, 0.3421], ["Ge", 0.0067, 0.7523, 0.3422], ["Ge", 0.2481, 0.5025, 0.3437], ["Ge", 0.5132, 0.2616, 0.3413], ["Ge", 0.7452, 0.9972, 0.3433], ["Ge", 0.5004, 0.7453, 0.3437], ["Ge", 0.7554, 0.5093, 0.3446], ["Ge", 0.125, 0.125, 0.2998], ["Ge", 0.375, 0.375, 0.2998], ["Ge", 0.125, 0.625, 0.2998], ["Ge", 0.375, 0.875, 0.2998], ["Ge", 0.625, 0.125, 0.2998], ["Ge", 0.875, 0.375, 0.2998], ["Ge", 0.625, 0.625, 0.2998], ["Ge", 0.875, 0.875, 0.2998], ["Ge", 0.0, 0.0, 0.2569], ["Ge", 0.25, 0.25, 0.2569], ["Ge", 0.0, 0.5, 0.2569], ["Ge", 0.25, 0.75, 0.2569], ["Ge", 0.5, 0.0, 0.2569], ["Ge", 0.75, 0.25, 0.2569], ["Ge", 0.5, 0.5, 0.2569], ["Ge", 0.75, 0.75, 0.2569], ["Ge", 0.125, 0.375, 0.2141], ["Ge", 0.375, 0.125, 0.2141], ["Ge", 0.125, 0.875, 0.2141], ["Ge", 0.375, 0.625, 0.2141], ["Ge", 0.625, 0.375, 0.2141], ["Ge", 0.875, 0.125, 0.2141], ["Ge", 0.625, 0.875, 0.2141], ["Ge", 0.875, 0.625, 0.2141], ["Ge", 0.0, 0.25, 0.1713], ["Ge", 0.25, 0.0, 0.1713], ["Ge", 0.0, 0.75, 0.1713], ["Ge", 0.25, 0.5, 0.1713], ["Ge", 0.5, 0.25, 0.1713], ["Ge", 0.75, 0.0, 0.1713], ["Ge", 0.5, 0.75, 0.1713], ["Ge", 0.75, 0.5, 0.1713], ["Ge", 0.125, 0.125, 0.1285], ["Ge", 0.375, 0.375, 0.1285], ["Ge", 0.125, 0.625, 0.1285], ["Ge", 0.375, 0.875, 0.1285], ["Ge", 0.625, 0.125, 0.1285], ["Ge", 0.875, 0.375, 0.1285], ["Ge", 0.625, 0.625, 0.1285], ["Ge", 0.875, 0.875, 0.1285], ["Ge", 0.9962, 0.0013, 0.0859], ["Ge", 0.2519, 0.2529, 0.0841], ["Ge", 0.9945, 0.508, 0.0847], ["Ge", 0.2469, 0.7534, 0.0863], ["Ge", 0.5015, 0.999, 0.0856], ["Ge", 0.7432, 0.2629, 0.0853], ["Ge", 0.4982, 0.501, 0.0826], ["Ge", 0.7557, 0.7443, 0.0834], ["Ge", 0.1264, 0.3856, 0.0442], ["Ge", 0.3836, 0.1275, 0.042], ["Ge", 0.1115, 0.8663, 0.0436], ["Ge", 0.3727, 0.6336, 0.0425], ["Ge", 0.6195, 0.3758, 0.0353], ["Ge", 0.8673, 0.1333, 0.0479], ["Ge", 0.6295, 0.8758, 0.0436], ["Ge", 0.8556, 0.6051, 0.0362], ["Ge", 0.0104, 0.24, 0.0085], ["Ge", 0.2652, 0.9764, 0.009], ["Ge", 1.0, 0.7296, 0.9974], ["Ge", 0.2468, 0.5118, 0.0003], ["Ge", 0.5309, 0.2113, 0.9922], ["Ge", 0.7407, 0.0186, 0.0044], ["Ge", 0.494, 0.7679, 0.9992], ["Ge", 0.6966, 0.506, 0.977], ["O", 0.7366, 0.9314, 0.6591], ["O", 0.9734, 0.4977, 0.8018], ["O", 0.027, 0.6405, 0.8674], ["O", 0.3731, 0.3668, 0.4433], ["Hf", 0.5412, 0.6922, 0.5928], ["Hf", 0.9132, 0.9326, 0.9207], ["Hf", 0.3475, 0.8724, 0.5088], ["O", 0.3685, 0.8813, 0.8644], ["O", 0.8719, 0.4038, 0.6285], ["O", 0.7898, 0.4241, 0.9435], ["O", 0.3334, 0.409, 0.8028], ["Si", 0.2941, 0.0736, 0.7655], ["O", 0.3901, 0.449, 0.7116], ["Si", 0.4984, 0.6613, 0.8261], ["O", 0.3595, 0.1918, 0.7493], ["O", 0.4616, 0.815, 0.621], ["O", 0.045, 0.0493, 0.9207], ["O", 0.0008, 0.1205, 0.8424], ["O", 0.8848, 0.8849, 0.4546], ["O", 0.46, 0.0385, 0.9138], ["O", 0.6165, 0.1796, 0.693], ["O", 0.3895, 0.593, 0.8478], ["Si", 0.3235, 0.4674, 0.8467], ["O", 0.5451, 0.0713, 0.6084], ["Si", 0.6608, 0.1199, 0.4942], ["O", 0.0749, 0.4806, 0.4747], ["O", 0.1134, 0.3072, 0.8296], ["Si", 0.9132, 0.3131, 0.6623], ["O", 0.2426, 0.9933, 0.9534], ["O", 0.283, 0.9171, 0.654], ["O", 0.9085, 0.3756, 0.542], ["O", 0.6156, 0.6663, 0.5313], ["O", 0.8137, 0.2989, 0.6971], ["O", 0.6416, 0.106, 0.9718], ["O", 0.076, 0.772, 0.5874], ["Hf", 0.8522, 0.4912, 0.578], ["O", 0.5756, 0.041, 0.4651], ["O", 0.8426, 0.6324, 0.5406], ["O", 0.4674, 0.7837, 0.803], ["O", 0.169, 0.1099, 0.7866], ["O", 0.1967, 0.5024, 0.8658], ["O", 0.4769, 0.2658, 0.9445], ["Si", 0.9123, 0.3696, 0.9289], ["Si", 0.6712, 0.3097, 0.6951], ["Si", 0.9055, 0.7155, 0.8606], ["O", 0.8739, 0.7421, 0.6668], ["O", 0.1153, 0.1297, 0.993], ["Si", 0.7927, 0.8186, 0.6368], ["O", 0.5761, 0.522, 0.9379], ["Si", 0.0702, 0.124, 0.6285], ["Si", 0.8553, 0.9319, 0.5041], ["O", 0.2224, 0.9984, 0.5125], ["O", 0.8125, 0.6614, 0.8921], ["Si", 0.4017, 0.8443, 0.6645], ["O", 0.5963, 0.1437, 0.536], ["O", 0.3831, 0.0013, 0.7947], ["O", 0.3553, 0.9259, 0.4432], ["Si", 0.1898, 0.9632, 0.6873], ["Hf", 0.359, 0.872, 0.9233], ["Hf", 0.6729, 0.4624, 0.7846], ["O", 0.0523, 0.0086, 0.5996], ["Si", 0.6515, 0.2732, 0.8378], ["Si", 0.4922, 0.6685, 0.5038], ["O", 0.689, 0.2425, 0.4712], ["O", 0.5871, 0.6877, 0.8623], ["O", 0.86, 0.6957, 0.8147], ["O", 0.4974, 0.767, 0.9433], ["Si", 0.7482, 0.6992, 0.5153], ["O", 0.1671, 0.5704, 0.6976], ["O", 0.3764, 0.8743, 0.991], ["Si", 0.9071, 0.6068, 0.7801], ["Hf", 0.1252, 0.6302, 0.9206], ["O", 0.8167, 0.081, 0.8939], ["O", 0.9872, 0.6761, 0.7484], ["O", 0.9096, 0.3034, 0.8827], ["O", 0.1058, 0.2217, 0.5166], ["O", 0.2341, 0.7582, 0.9175], ["Si", 0.1158, 0.6362, 0.599], ["O", 0.0284, 0.3754, 0.6833], ["O", 0.7087, 0.4052, 0.8405], ["O", 0.7542, 0.841, 0.5173], ["O", 0.614, 0.3795, 0.7334], ["O", 0.2357, 0.2095, 0.9301], ["O", 0.7466, 0.6689, 0.4668], ["O", 0.1088, 0.6181, 0.9835], ["O", 0.7714, 0.1921, 0.8299], ["Si", 0.1149, 0.4733, 0.6655], ["Si", 0.4889, 0.0872, 0.5637], ["O", 0.0376, 0.0608, 0.4678], ["Si", 0.151, 0.1054, 0.9458], ["O", 0.8769, 0.3741, 0.4434], ["O", 0.7104, 0.661, 0.9734], ["Si", 0.5703, 0.44, 0.6185], ["O", 0.9576, 0.2701, 0.9593], ["O", 0.2579, 0.9887, 0.7287], ["O", 0.0529, 0.5425, 0.5681], ["O", 0.9284, 0.8529, 0.8683], ["Si", 0.9968, 0.8907, 0.5805], ["O", 0.0954, 0.8581, 0.6926], ["O", 0.5451, 0.5709, 0.7912], ["O", 0.4961, 0.5639, 0.6322], ["O", 0.3834, 0.3747, 0.8807], ["O", 0.4091, 0.7069, 0.5421], ["Hf", 0.3399, 0.5639, 0.6697], ["O", 0.6938, 0.7386, 0.614], ["O", 0.7074, 0.8836, 0.9132], ["O", 0.01, 0.4668, 0.917], ["O", 0.3751, 0.17, 0.5643], ["O", 0.4865, 0.5426, 0.4811], ["Si", 0.8796, 0.1707, 0.8617], ["O", 0.0387, 0.5831, 0.6406], ["Hf", 0.0798, 0.3946, 0.5272], ["O", 0.5711, 0.9679, 0.8415], ["O", 0.7904, 0.0568, 0.4996], ["O", 0.2321, 0.7575, 0.4779], ["O", 0.4645, 0.3588, 0.6046], ["Hf", 0.4282, 0.3465, 0.7575], ["O", 0.4833, 0.7801, 0.475], ["Si", 0.447, 0.9102, 0.8251], ["O", 0.2458, 0.1589, 0.4581], ["O", 0.8701, 0.8699, 0.5999], ["O", 0.2544, 0.1401, 0.856], ["Hf", 0.0349, 0.4439, 0.8529], ["O", 0.9962, 0.7738, 0.9448], ["O", 0.5659, 0.2965, 0.7991], ["Hf", 0.6003, 0.0336, 0.6618], ["O", 0.2415, 0.4017, 0.5495], ["O", 0.6386, 0.3855, 0.656], ["Si", 0.135, 0.1674, 0.8297], ["Hf", 0.0251, 0.7058, 0.6931], ["O", 0.6649, 0.4932, 0.5864], ["O", 0.1292, 0.0809, 0.6706], ["O", 0.5773, 0.2048, 0.8728], ["Hf", 0.378, 0.1898, 0.8941], ["O", 0.2476, 0.635, 0.6158], ["O", 0.152, 0.2178, 0.6066], ["O", 0.7954, 0.55, 0.7573], ["O", 0.3761, 0.7237, 0.6884], ["Hf", 0.662, 0.7101, 0.9153], ["O", 0.9692, 0.9174, 0.5322], ["O", 0.4887, 0.9323, 0.6885], ["Hf", 0.299, 0.3049, 0.592], ["O", 0.8501, 0.9496, 0.9764], ["O", 0.3866, 0.4175, 0.9966], ["O", 0.4572, 0.9614, 0.5429], ["O", 0.2655, 0.524, 0.9443], ["Si", 0.1554, 0.1098, 0.4928], ["Hf", 0.4255, 0.4385, 0.9395], ["O", 0.9464, 0.1867, 0.6423], ["O", 0.2303, 0.4208, 0.6435], ["Hf", 0.6291, 0.0308, 0.8921]]}, "structure_after_r2scan": {"lattice_angstrom": [[11.361, 0.0, 0.0], [0.0, 11.361, 0.0], [0.0, 0.0, 33.161]], "sites_fractional": [["Ge", 0.9811, 0.9881, 0.4247], ["Ge", 0.2736, 0.2577, 0.422], ["Ge", 0.9903, 0.462, 0.4299], ["Ge", 0.265, 0.7831, 0.427], ["Ge", 0.487, 0.9864, 0.4242], ["Ge", 0.7579, 0.2759, 0.4271], ["Ge", 0.4615, 0.4813, 0.4311], ["Ge", 0.7784, 0.7602, 0.4276], ["Ge", 0.1236, 0.3645, 0.3839], ["Ge", 0.3887, 0.1289, 0.3809], ["Ge", 0.1237, 0.8792, 0.3837], ["Ge", 0.368, 0.6291, 0.3878], ["Ge", 0.6196, 0.3893, 0.3877], ["Ge", 0.8606, 0.1249, 0.3861], ["Ge", 0.6238, 0.864, 0.3871], ["Ge", 0.8947, 0.6226, 0.388], ["Ge", 0.9954, 0.2429, 0.3423], ["Ge", 0.2527, 0.005, 0.3419], ["Ge", 0.0038, 0.75, 0.3417], ["Ge", 0.2463, 0.5002, 0.3433], ["Ge", 0.5095, 0.2584, 0.3412], ["Ge", 0.7434, 0.9951, 0.343], ["Ge", 0.4985, 0.7431, 0.3429], ["Ge", 0.753, 0.5072, 0.3445], ["Ge", 0.125, 0.125, 0.2998], ["Ge", 0.375, 0.375, 0.2998], ["Ge", 0.125, 0.625, 0.2998], ["Ge", 0.375, 0.875, 0.2998], ["Ge", 0.625, 0.125, 0.2998], ["Ge", 0.875, 0.375, 0.2998], ["Ge", 0.625, 0.625, 0.2998], ["Ge", 0.875, 0.875, 0.2998], ["Ge", 0.0, 0.0, 0.2569], ["Ge", 0.25, 0.25, 0.2569], ["Ge", 0.0, 0.5, 0.2569], ["Ge", 0.25, 0.75, 0.2569], ["Ge", 0.5, 0.0, 0.2569], ["Ge", 0.75, 0.25, 0.2569], ["Ge", 0.5, 0.5, 0.2569], ["Ge", 0.75, 0.75, 0.2569], ["Ge", 0.125, 0.375, 0.2141], ["Ge", 0.375, 0.125, 0.2141], ["Ge", 0.125, 0.875, 0.2141], ["Ge", 0.375, 0.625, 0.2141], ["Ge", 0.625, 0.375, 0.2141], ["Ge", 0.875, 0.125, 0.2141], ["Ge", 0.625, 0.875, 0.2141], ["Ge", 0.875, 0.625, 0.2141], ["Ge", 0.0, 0.25, 0.1713], ["Ge", 0.25, 0.0, 0.1713], ["Ge", 0.0, 0.75, 0.1713], ["Ge", 0.25, 0.5, 0.1713], ["Ge", 0.5, 0.25, 0.1713], ["Ge", 0.75, 0.0, 0.1713], ["Ge", 0.5, 0.75, 0.1713], ["Ge", 0.75, 0.5, 0.1713], ["Ge", 0.125, 0.125, 0.1285], ["Ge", 0.375, 0.375, 0.1285], ["Ge", 0.125, 0.625, 0.1285], ["Ge", 0.375, 0.875, 0.1285], ["Ge", 0.625, 0.125, 0.1285], ["Ge", 0.875, 0.375, 0.1285], ["Ge", 0.625, 0.625, 0.1285], ["Ge", 0.875, 0.875, 0.1285], ["Ge", 0.9966, 0.9999, 0.0868], ["Ge", 0.2523, 0.2514, 0.0847], ["Ge", 0.9953, 0.5062, 0.0849], ["Ge", 0.2467, 0.7527, 0.0867], ["Ge", 0.5004, 0.9987, 0.0861], ["Ge", 0.7418, 0.2632, 0.0862], ["Ge", 0.4977, 0.499, 0.0836], ["Ge", 0.7556, 0.743, 0.0843], ["Ge", 0.1251, 0.3809, 0.0443], ["Ge", 0.3796, 0.1246, 0.042], ["Ge", 0.108, 0.8635, 0.0441], ["Ge", 0.3708, 0.6295, 0.0434], ["Ge", 0.6159, 0.3735, 0.036], ["Ge", 0.8642, 0.1303, 0.0496], ["Ge", 0.6274, 0.8721, 0.0446], ["Ge", 0.8532, 0.603, 0.0375], ["Ge", 0.0063, 0.2344, 0.0102], ["Ge", 0.263, 0.971, 0.012], ["Ge", 0.9981, 0.7233, 0.9997], ["Ge", 0.2482, 0.5052, 0.0018], ["Ge", 0.528, 0.2076, 0.9944], ["Ge", 0.7385, 0.0152, 0.0066], ["Ge", 0.4916, 0.7633, 0.0014], ["Ge", 0.6954, 0.5057, 0.9813], ["O", 0.7212, 0.9212, 0.6596], ["O", 0.9716, 0.4867, 0.8042], ["O", 0.0199, 0.6311, 0.8704], ["O", 0.3647, 0.3665, 0.4442], ["Hf", 0.5202, 0.6839, 0.5915], ["Hf", 0.9044, 0.9242, 0.9222], ["Hf", 0.338, 0.8651, 0.5068], ["O", 0.3515, 0.8807, 0.8675], ["O", 0.8515, 0.3866, 0.6259], ["O", 0.7898, 0.4226, 0.9483], ["O", 0.3289, 0.4002, 0.8042], ["Si", 0.278, 0.061, 0.7674], ["O", 0.3705, 0.4361, 0.7114], ["Si", 0.491, 0.655, 0.8288], ["O", 0.3395, 0.1802, 0.7502], ["O", 0.433, 0.8032, 0.6186], ["O", 0.0373, 0.0407, 0.9231], ["O", 0.9888, 0.1137, 0.8457], ["O", 0.8771, 0.8815, 0.4547], ["O", 0.454, 0.0297, 0.9179], ["O", 0.5899, 0.1729, 0.6906], ["O", 0.392, 0.5772, 0.8525], ["Si", 0.3192, 0.4558, 0.8485], ["O", 0.5332, 0.0556, 0.6075], ["Si", 0.654, 0.1145, 0.4942], ["O", 0.0674, 0.47, 0.4752], ["O", 0.1087, 0.2964, 0.8339], ["Si", 0.8921, 0.2983, 0.6607], ["O", 0.2332, 0.9822, 0.9566], ["O", 0.2614, 0.9091, 0.6559], ["O", 0.8894, 0.3611, 0.539], ["O", 0.6041, 0.6651, 0.5314], ["O", 0.7908, 0.2856, 0.6951], ["O", 0.6377, 0.1021, 0.9748], ["O", 0.0517, 0.754, 0.5878], ["Hf", 0.8291, 0.4727, 0.5753], ["O", 0.5705, 0.0327, 0.4657], ["O", 0.8256, 0.6243, 0.543], ["O", 0.4472, 0.7746, 0.8069], ["O", 0.1562, 0.0972, 0.7904], ["O", 0.1929, 0.496, 0.8671], ["O", 0.4718, 0.2586, 0.9466], ["Si", 0.9067, 0.3627, 0.9313], ["Si", 0.6488, 0.3012, 0.6938], ["Si", 0.8974, 0.7036, 0.8627], ["O", 0.857, 0.7313, 0.6668], ["O", 0.1074, 0.1204, 0.9958], ["Si", 0.7729, 0.8061, 0.637], ["O", 0.5752, 0.5149, 0.9409], ["Si", 0.0516, 0.1024, 0.6322], ["Si", 0.847, 0.927, 0.5039], ["O", 0.2152, 0.991, 0.5126], ["O", 0.8056, 0.6506, 0.8953], ["Si", 0.3795, 0.8319, 0.663], ["O", 0.5882, 0.1358, 0.5361], ["O", 0.3713, 0.9942, 0.7966], ["O", 0.3495, 0.9229, 0.4427], ["Si", 0.1693, 0.946, 0.6908], ["Hf", 0.3511, 0.8653, 0.9262], ["Hf", 0.6546, 0.4484, 0.7854], ["O", 0.0324, 0.986, 0.6042], ["Si", 0.6363, 0.2613, 0.8386], ["Si", 0.484, 0.6616, 0.5023], ["O", 0.6806, 0.2375, 0.4712], ["O", 0.5794, 0.6886, 0.8645], ["O", 0.8516, 0.6793, 0.8172], ["O", 0.4906, 0.76, 0.9459], ["Si", 0.7378, 0.6947, 0.5158], ["O", 0.1467, 0.5529, 0.6973], ["O", 0.3744, 0.8708, 0.9939], ["Si", 0.8974, 0.5899, 0.7824], ["Hf", 0.1202, 0.6207, 0.9231], ["O", 0.8062, 0.074, 0.8961], ["O", 0.9687, 0.6596, 0.7486], ["O", 0.8964, 0.2973, 0.8854], ["O", 0.0925, 0.2077, 0.5199], ["O", 0.2307, 0.747, 0.9218], ["Si", 0.0918, 0.6187, 0.5989], ["O", 0.0054, 0.3607, 0.6827], ["O", 0.6849, 0.3962, 0.8424], ["O", 0.7458, 0.8362, 0.5172], ["O", 0.5949, 0.3666, 0.7339], ["O", 0.2308, 0.1986, 0.9343], ["O", 0.7417, 0.6637, 0.4675], ["O", 0.1043, 0.6096, 0.986], ["O", 0.7604, 0.1858, 0.8318], ["Si", 0.0947, 0.4563, 0.665], ["Si", 0.48, 0.0748, 0.5623], ["O", 0.0308, 0.0531, 0.4684], ["Si", 0.143, 0.0952, 0.9486], ["O", 0.8702, 0.3707, 0.4439], ["O", 0.6961, 0.6625, 0.9777], ["Si", 0.5483, 0.4284, 0.6177], ["O", 0.9517, 0.2608, 0.961], ["O", 0.24, 0.9732, 0.7318], ["O", 0.0304, 0.5249, 0.568], ["O", 0.9178, 0.8416, 0.8704], ["Si", 0.976, 0.8748, 0.5814], ["O", 0.0838, 0.8344, 0.697], ["O", 0.5407, 0.57, 0.7933], ["O", 0.4727, 0.5525, 0.6294], ["O", 0.374, 0.3618, 0.8829], ["O", 0.3955, 0.6957, 0.5398], ["Hf", 0.3192, 0.5494, 0.6682], ["O", 0.6687, 0.7266, 0.6169], ["O", 0.7006, 0.8758, 0.9163], ["O", 0.0086, 0.4556, 0.9195], ["O", 0.3651, 0.1562, 0.5633], ["O", 0.4874, 0.5349, 0.4805], ["Si", 0.8672, 0.165, 0.864], ["O", 0.0166, 0.5652, 0.6405], ["Hf", 0.0633, 0.3817, 0.5269], ["O", 0.5572, 0.9562, 0.8444], ["O", 0.784, 0.0528, 0.5001], ["O", 0.2236, 0.7515, 0.4759], ["O", 0.4433, 0.3407, 0.6083], ["Hf", 0.412, 0.3329, 0.7566], ["O", 0.4758, 0.772, 0.4732], ["Si", 0.4309, 0.903, 0.8279], ["O", 0.2375, 0.1608, 0.4607], ["O", 0.8462, 0.853, 0.5984], ["O", 0.2421, 0.127, 0.8604], ["Hf", 0.0318, 0.4354, 0.8554], ["O", 0.9899, 0.7668, 0.9473], ["O", 0.5522, 0.2798, 0.7993], ["Hf", 0.5832, 0.0213, 0.6614], ["O", 0.2207, 0.3868, 0.5528], ["O", 0.6178, 0.387, 0.6572], ["Si", 0.1245, 0.1559, 0.8333], ["Hf", 0.0062, 0.6873, 0.6932], ["O", 0.6422, 0.4745, 0.5843], ["O", 0.0961, 0.0591, 0.6764], ["O", 0.5654, 0.1924, 0.8742], ["Hf", 0.369, 0.1788, 0.8968], ["O", 0.2236, 0.619, 0.6159], ["O", 0.1454, 0.1879, 0.6121], ["O", 0.7873, 0.5251, 0.7613], ["O", 0.3545, 0.7098, 0.6865], ["Hf", 0.655, 0.7024, 0.9175], ["O", 0.9581, 0.9098, 0.5333], ["O", 0.4711, 0.9172, 0.6866], ["Hf", 0.2812, 0.2834, 0.5927], ["O", 0.8463, 0.9444, 0.9785], ["O", 0.387, 0.4117, 0.9977], ["O", 0.452, 0.9485, 0.5414], ["O", 0.2617, 0.5143, 0.9463], ["Si", 0.1472, 0.103, 0.4936], ["Hf", 0.4245, 0.4313, 0.9406], ["O", 0.928, 0.1717, 0.6418], ["O", 0.2104, 0.4032, 0.6437], ["Hf", 0.6192, 0.0204, 0.8941]]}, "definitions": "The barrier for holes is the channel's valence edge less the insulator's, and that for electrons is the insulator's conduction edge less the channel's. By our own rule, the glass's valence edge passes over one filled level for every 20 anions, which in oxides usually puts it 0.2 to 0.7 eV under the highest, and with nitrogen can put it further. Its conduction edge passes over up to as many empty levels that are spread over fewer than ten atoms.", "run_times": ["r²SCAN and HSE06 on the channel's crystal in our DFT code (8 atoms): 44 s on 16 vCPUs (Intel Xeon).", "melt, quench and vibrations of the glass with PET-MAD, 6 runs (105 atoms): 2,410 to 2,754 s each on 4 vCPUs (AMD EPYC).", "r²SCAN relaxation of the glass in our DFT code, 6 runs (105 atoms): 123 to 707 s each on 16 vCPUs (AMD EPYC, Intel Xeon).", "levels of the glass in our DFT code, once with HSE06 and twice with dielectric-dependent PBE0, 6 runs (105 atoms): 325 to 522 s each on 16 vCPUs (AMD EPYC).", "melt and quench of the insulator on the channel with PET-MAD, 10 runs (239 atoms): 685 to 4,599 s each on 16 vCPUs (AMD EPYC, Intel Xeon).", "r²SCAN relaxation of the stack in our DFT code, 10 runs (239 atoms): 248 to 460 s each on 16 vCPUs (AMD EPYC, Intel Xeon)."]}